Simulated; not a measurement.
{"formula": "SiC", "space_group": "F-43m", "property": "the elastic constants, and the bulk, shear and Young's moduli", "method": {"name": "small strains, starting from the crystal as relaxed in vdW-DF-cx", "program": "VASP 6.6.1", "run_in": "vdW-DF-cx", "as_run": ["VASP strained the relaxed crystal, in vdW-DF-cx."], "in_general": "The cell is strained slightly along each independent direction, its atoms are relaxed, and the elastic constants are read from the stresses, in the ground state's own method and magnetic order. The moduli are Hill's means for a dense polycrystal at 0 K. They say how a perfect crystal gives at first, and nothing of when it yields or breaks. Our DFT code, VASP or ABINIT gives the forces and stresses, and our own scripts fit the constants to them. Outside our DFT code they also relax the atoms, and they correct VASP's stress for its cutoff."}, "notes": ["VASP strained the relaxed crystal, in vdW-DF-cx."], "structure": {"cell": {"a": 4.369}, "sites": [["Si", "4a", 0, 0, 0], ["C", "4c", 0.25, 0.25, 0.25]], "relaxed_in": "vdW-DF-cx", "starting_structure": "a measured one from the Crystallography Open Database"}, "values": {"bulk_modulus_in_GPa": 217, "shear_modulus_in_GPa": 186, "Young's_modulus_in_GPa": 434}, "notes_on_the_results": {"notes": ["Elastic constants in GPa (atoms relaxed under strains of about 1%): C₁₁ = 385, C₁₂ = 133, C₄₄ = 242.", "A polycrystal, by Hill's mean: bulk modulus 217 GPa, shear modulus 186 GPa, Young's modulus 434 GPa, Poisson's ratio 0.17."]}, "run_times": {"this_calculation": ["The learned potential PET-OMat, finite-difference Hessian to precondition DFT's relaxation, 2 runs (2 atoms): 8 to 9 s each on 4 vCPUs (AMD EPYC).", "VASP, vdW-DF-cx relaxation in a fixed cell for the elastic constants, 2 runs (2 atoms, 10×10×10 k-mesh, 2 steps): 18 to 24 s each on 16 vCPUs.", "Together these used 12 vCPU-minutes."]}}